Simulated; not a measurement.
{"formula": "Zr2WSi2", "space_group": "P4/mbm", "property": "surface energy and work function", "of": {"face": "(1 1 0)", "terminations": ["half a plane of Si, with Zr at 0.44 Å beneath it as cut", "half a plane of Si, with Zr2Si2 at 1.21 Å beneath it as cut"]}, "method": {"name": "r²SCAN on a slab", "program": "dft", "known_error": "In our r²SCAN tests, work functions were 0.2 eV too low on average and up to 0.7 (37 faces of 16 crystals), and five elements' mean surface energies within 21% of measurement; compounds' are untested."}, "notes": ["The surface stress is rough: in our test on one face of a metal, it went from 0.8 to 1.9 N/m with the mesh and the thickness.", "The cut leaves half of one plane on each side, and a face that ends in a whole plane can have very different values.", "The cut breaks 19.5 Zr–Si (2.66 to 2.79 Å), 13.9 Zr–Zr (3.31 to 3.50 Å), 11.1 Zr–W (3.12 Å), 8.3 W–Si (2.64 Å) and 1.4 Si–Si (2.42 Å) bonds per nm², for the two new faces together.", "The slab's two sides differ, so its energy and stress are their means, and any pair of numbers is in the order of the terminations.", "The slab is bare and stoichiometric. A learned potential (PET-OMat) chose its cut and starting positions, from which r²SCAN relaxed it, with its middle held. A reconstruction may have been missed, and no other thickness was tried.", "The values leave out spin–orbit coupling."], "values": {"mean_surface_energy_J_per_m2": 2.57, "work_function_eV": [4.12, 4.7], "mean_tensile_surface_stress_averaged_over_directions_N_per_m": 2.5, "outer_atoms_move_out_from_slab_middle_A": [{"Si": -0.06}, {"Si": -0.06}]}, "structure": {"cell": {"a": 6.699, "c": 3.794}, "sites": [["Zr", "4g", 0.1748, 0.6748, 0], ["W", "2b", 0, 0, 0.5], ["Si", "4h", 0.372, 0.872, 0.5]], "relaxed_in": "r²SCAN", "starting_structure": "a calculated one from the Alexandria database", "slab": {"atoms": 60, "thickness_A": 14.2, "surface_cell": {"a": 7.59, "b": 9.47, "gamma": 90.0}}}, "ground_state": {"method": "r²SCAN", "program": "dft", "energy_above_hull_meV_per_atom": 27, "magnetic_order": "none"}, "notes_on_the_results": {"notes": ["Another cut of this face gives 2.52 J/m², as the mean of its two sides."]}, "run_times": {"this_property": ["The learned potential PET-OMat, first guess at the structure, which DFT may not use (10 atoms): 7 s on 4 vCPUs (Intel Xeon).", "The learned potential PET-OMat, screening and relaxations of candidate slabs, 3 runs (at most 112 atoms): from 28 s (1 face) to 3.8 min (11 faces) on 16 vCPUs, summing to 5.1 min.", "r²SCAN relaxation in a fixed cell (50 atoms, 24 k-points, cell with vacuum, 5 steps): 5 s on one H100 GPU.", "r²SCAN relaxation in a fixed cell, 4 runs (cell with vacuum): from 28 s (20 atoms, 60 k-points, 5 steps) to 65 s (60 atoms, 20 k-points, 5 steps) on 16 vCPUs, summing to 2.9 min.", "r²SCAN single point, 9 runs: from 12 s (10 atoms, 1,350 k-points) to 71 s (60 atoms, 48 k-points, cell with vacuum) on 16 vCPUs (AMD EPYC), summing to 5.4 min.", "r²SCAN single point (10 atoms, 1,404 k-points): 1.7 min on 4 vCPUs (Intel Xeon 6975P-C).", "Together these used 3.7 vCPU-hours and 5 s of an H100.", "These runs were for 5 cuts of its faces together."]}}